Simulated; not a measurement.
{"formula": "GaAl2N3", "space_group": "Cc", "property": "spin–orbit splittings at the band edges", "method": {"name": "r²SCAN with spin–orbit coupling", "program": "dft", "known_error": "In our tests on 11 semiconductors with no atom heavier than tellurium, r²SCAN's split-off energies were typically 5% under the measured ones (in Carrier and Wei, arXiv:cond-mat/0403409), while its gaps are usually too narrow, and its spin splittings have had only one test against measurement (Sakano et al., arXiv:1205.3005)."}, "notes": ["The bands, and so the gap, were made self-consistent with spin–orbit coupling, with no atom moved.", "The remaining notes are on the crystal's structure and ground state.", "The gap in r²SCAN is typically 20 to 30% too narrow, by our tests."], "values": {"r²SCAN_gap_without_the_coupling_eV": 3.86, "r²SCAN_gap_with_the_coupling_eV": 3.85, "valence_top_at": "Γ", "conduction_bottom_at": "Γ", "valence_spin_splitting_meV": 0, "valence_spin_splitting_coefficient_α_eV_Å": "under 0.05", "conduction_spin_splitting_meV": 0, "conduction_spin_splitting_coefficient_α_eV_Å": "under 0.05"}, "measured": ["Measured on Al2GaN3 (alloy, P63mc): band gap 4.87 eV (film, optical transmittance and reflectance)."], "structure": {"cell": {"a": 5.403, "b": 9.359, "c": 5.404, "beta": 109.48}, "sites": [["Ga", "4a", 0, 0.0844, 0], ["Al", "4a", 0, 0.2512, 0.4998], ["Al", "4a", 0.4993, 0.0831, 0.4998], ["N", "4a", 0.3692, 0.4123, 0.118], ["N", "4a", 0.3716, 0.245, 0.6281], ["N", "4a", 0.3837, 0.083, 0.1286]], "relaxed_in": "r²SCAN", "starting_structure": "a calculated one from the Alexandria database"}, "ground_state": {"method": "r²SCAN", "program": "dft", "energy_above_hull_meV_per_atom": 18, "magnetic_order": "none"}, "notes_on_the_results": {"notes": ["Without the coupling, the valence edge at Γ has three levels within 18 meV. With it, the second pair of levels there lies 8.9 meV lower than the first, and the third 26 meV lower. The closest fit to one threefold level has a split-off energy of 17 meV. That doesn't count as a value, since unrelated levels can fit so small an energy by chance.", "Without the coupling, the conduction edge isn't a threefold level that lies clear of the other bands, so it gets no split-off energy.", "Spins at the valence edge: the band's two branches lie within 1 meV of each other. Near Γ they have no splitting that is linear in k, or one with a coefficient under 0.05 eV Å.", "Spins at the conduction edge: the band's two branches lie within 1 meV of each other. Near Γ they have no splitting that is linear in k, or one with a coefficient under 0.05 eV Å.", "The remaining notes are on the crystal's structure and ground state.", "Another structure of this formula, one from the Materials Project in space group Cm, lies 12 meV per atom below the crystal."]}, "run_times": {"this_property": ["r²SCAN+SOC single point with band energies (12 atoms, 80 k-points, with a search for the band edges over many further k-points): 17 s on 16 vCPUs (AMD EPYC)."]}}